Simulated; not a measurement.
{"formula": "MgGa2Ge2", "space_group": "P-3m1", "property": "Bader charges", "method": {"name": "r²SCAN, with Bader's analysis of the density", "program": "our DFT code", "known_error": "In our tests on over 100 crystals, our DFT code's and VASP's mean charges of an element differed by 0.01 e in the median, and by about 0.3 e at most, in perchlorates, where our DFT code's match a calculation with all the electrons."}, "notes": ["A Bader charge is not an oxidation state: in a salt it's usually smaller, and in an alloy it also counts how the atoms share the space.", "Our own script averages the atoms' charges, and gives any maximum of the density on a bond between two like atoms of a non-metal or metalloid to those atoms.", "Electrons between the atoms, as in an electride, count as an atom's unless the density has a maximum there."], "values": {"mean_charges_e": {"Mg": 1.58, "Ga": 0.32, "Ge": -1.11}, "mean_basin_volumes_Å3": {"Mg": 7.3, "Ga": 17.9, "Ge": 28.5}}, "structure": {"cell": {"a": 4.089, "c": 6.915}, "sites": [["Mg", "1a", 0, 0, 0], ["Ga", "2d", "1/3", "2/3", 0.3649], ["Ge", "2d", "1/3", "2/3", 0.7604]], "relaxed_in": "r²SCAN", "starting_structure": "a calculated one from the Alexandria database"}, "ground_state": {"method": "r²SCAN", "program": "our DFT code", "energy_above_hull_meV_per_atom": 78, "magnetic_order": "none"}, "run_times": {"this_property": ["Our DFT code, r²SCAN single point with Bader charges (5 atoms, 1,029 k-points): 7 s on 4 vCPUs (AMD EPYC)."]}}